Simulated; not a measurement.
{"formula": "ZnScGaO4", "space_group": "R3m", "property": "Seebeck coefficient against doping and temperature", "of": {"carriers": "holes"}, "method": {"name": "Boltzmann equation at a constant relaxation time, on HSE06's bands with spin–orbit coupling, as our own script fitted them to its levels and r²SCAN's", "program": "The DFT code and BoltzTraP2 26.3.1", "known_error": "In our only tests with gaps over 1 eV in r²SCAN, on three oxides and TiCoSb, whose gaps reach 2.2 eV, it fell short of all 14 measured coefficients, typically by a third. Our checks add no k-points between the lines that a note describes, so a value can occasionally be off by several times what they show, above all where many bands cross near an edge, as in a supercell."}, "notes": ["Each mass is that of one parabolic band with as many holes and the same conductivity or Seebeck coefficient.", "While one sign of carrier conducts, the coefficient depends on how the relaxation time changes with energy, and not on its length. The second set of values has scattering in proportion to the density of states, which in doped crystals missed measurements by more, nearly always falling short, and sometimes had the wrong sign.", "Doping only moves the Fermi level in the static crystal's bands, which is crude at 10²¹ per cm³. Phonon drag and polarons are left out, and whether the crystal can be so doped or so heated isn't calculated.", "The remaining notes are on the crystal's structure and ground state.", "The gap in r²SCAN is typically 20 to 30% too narrow, by our tests."], "caution": "Some of these results are doubtful; see the notes after them.", "structure": {"cell": {"a": 3.271, "c": 25.517}, "sites": [["Zn", "3a", 0, 0, 0], ["Sc", "3a", 0, 0, 0.2169], ["Ga", "3a", 0, 0, 0.4347], ["O", "3a", 0, 0, 0.102], ["O", "3a", 0, 0, 0.3575], ["O", "3a", 0, 0, 0.5113], ["O", "3a", 0, 0, 0.9234]], "relaxed_in": "r²SCAN", "starting_structure": "a calculated one, made by putting other elements into a structure from the Materials Project or the Crystallography Open Database and relaxing it with the learned potential PET-OMat"}, "values": {"net_doping_per_cm3": [1e+18, 1e+19, 1e+20, 1e+21], "seebeck_coefficient_microvolt_per_K": {"300 K": [690, 492, 295, 109], "600 K": [770, 571, 374, 185], "900 K": [826, 627, 429, 238]}, "seebeck_coefficient_with_scattering_by_density_of_states_microvolt_per_K": {"300 K": [662, 464, 269, 89], "600 K": [734, 535, 338, 146], "900 K": [776, 578, 380, 186]}, "seebeck_coefficient_by_axis_microvolt_per_K": {"a": {"300 K": [688, 489, 292, 105], "600 K": [759, 561, 363, 171], "900 K": [807, 609, 411, 218]}, "c": {"300 K": [838, 639, 438, 221], "600 K": [933, 735, 535, 326], "900 K": [957, 759, 559, 353]}}, "conductivity_over_relaxation_time_1e18_per_ohm_m_s": {"300 K": [0.01, 0.1, 1.0, 9.7], "600 K": [0.0095, 0.095, 0.94, 9.1], "900 K": [0.0089, 0.089, 0.89, 8.7]}, "conductivity_over_relaxation_time_by_axis_1e18_per_ohm_m_s": {"a": {"300 K": [0.015, 0.15, 1.5, 14], "600 K": [0.013, 0.13, 1.3, 12], "900 K": [0.012, 0.12, 1.2, 11]}, "c": {"300 K": [0.00052, 0.0052, 0.056, 1.0], "600 K": [0.0017, 0.017, 0.18, 2.4], "900 K": [0.0033, 0.033, 0.33, 3.9]}}, "fermi_level_below_the_valence_band_top_eV": {"300 K": [-0.15, -0.09, -0.02, 0.07], "600 K": [-0.34, -0.22, -0.1, 0.04], "900 K": [-0.56, -0.38, -0.2, -0.01]}, "conductivity_mass_in_electron_masses": {"300 K": [2.8, 2.8, 2.8, 2.9], "600 K": [3.0, 3.0, 3.0, 3.1], "900 K": [3.2, 3.2, 3.2, 3.3]}, "seebeck_mass_in_electron_masses": {"300 K": [4.6, 4.6, 4.5, 4.0], "600 K": [4.2, 4.2, 4.2, 4.2], "900 K": [4.4, 4.4, 4.4, 4.4]}, "highest_power_factor_over_relaxation_time_1e10_W_per_m_K2_s": {"300 K": 13, "600 K": 31, "900 K": 49}, "doping_at_that_power_factor_per_cm3": {"300 K": 5e+20, "600 K": 1e+21, "900 K": 1e+21}, "seebeck_coefficient_at_that_power_factor_microvolt_per_K": {"300 K": 162, "600 K": 185, "900 K": 238}, "gap_of_these_bands_eV": 4.2}, "ground_state": {"method": "r²SCAN", "program": "dft", "energy_above_hull_meV_per_atom": 36, "magnetic_order": "none"}, "notes_on_the_results": {"notes": ["The bands are r²SCAN's, corrected by a fit to HSE06's own levels at 52 k-points. Near the edges the fit misses a point that is left out of it by about 6 meV, on average.", "The bands have a gap of 4.20 eV, against a gap of 2.92 eV in r²SCAN with spin–orbit coupling.", "Within 0.3 eV of their top, the valence bands have maxima at Γ (one valley), at Γ (one valley, 0.02 eV lower) and at Γ (one valley, 0.29 eV lower).", "The sums count the calculated bands' states within 1.2 eV of the band edges, with BoltzTraP2's limit on the Fermi function's argument (fd._FD_XMAX) set to 60. For the second set, our script finds the mean squared velocity at each energy in bins of 0.005 meV, on up to eight randomly shifted k-meshes.", "BoltzTraP2 interpolated the bands from 773 k-points that symmetry leaves distinct, and misses further points near the edges by about 1 meV. The crystal's lattice planes lie up to 8.5 Å apart, so each k-point near a band edge was put on a line of 16 across the zone, at right angles to those planes. As a check, the sums were repeated with lines of half as many, and with a Fourier series that is smoother from one line to the next, each time with other random shifts. That changes the given tables of Seebeck coefficients and conductivities by 1% or less, with a coefficient's size taken as at least 86 μV/K and at most 500.", "The values without an axis are for grains of all orientations side by side. It can conduct under 5% as well along c as it does at best, so the coefficient there is of little use.", "The highest power factor is sought among the dopings of 10¹⁷ to 10²¹ per cm³ that give the coefficient the carriers' own sign, and leave the Fermi level within 0.5 eV of the gap. At 600 and 900 K it is still rising at one of those limits."]}, "run_times": {"this_property": ["r²SCAN+SOC single point with band energies (7 atoms, 121 k-points, bands at 66 k-points): 5 s on 16 vCPUs (AMD EPYC).", "r²SCAN+SOC single point with band energies, 4 runs (7 atoms, 121 k-points): from 11 s (bands at 12 k-points) to 16 s (bands at 41 k-points) on 4 vCPUs (Intel Xeon), summing to 52 s.", "Gaussian-process model of a hybrid's correction to the bands, 3 runs: 1 to 2 s each on 4 vCPUs (AMD EPYC), summing to 5 s.", "HSE06+SOC single point with band energies, 2 runs (7 atoms, 100 k-points, light settings): 86 s (bands at 17 k-points) and 2.2 min (bands at 21 k-points) on 16 vCPUs.", "r²SCAN+SOC single point with band energies, 3 runs (7 atoms, 121 k-points, bands at 221 k-points): 13 to 14 s each on 16 vCPUs (Intel Xeon), summing to 40 s.", "BoltzTraP2, band interpolation and Boltzmann transport, 3 runs (7 atoms, 12 bands): from 25 s to 29 s (both of those: 773 irreducible k-points) on 4 vCPUs (AMD EPYC), summing to 80 s.", "BoltzTraP2, band interpolation and search for valleys (7 atoms, 12 bands, 116 irreducible k-points): 9 s on 4 vCPUs (AMD EPYC).", "Together these used 80 vCPU-minutes."]}}